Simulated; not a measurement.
{"material": "amorphous SiO₂/largely crystalline HfO₂ with an oxide layer of 50% Ba and 50% In, at 3.6×10¹⁴ cations/cm²", "family": "thinner and thicker dipole layers between amorphous silica and largely crystalline hafnia", "design": {"dopant": "Ba", "codopant": "In", "share": 50, "cations": 4}, "added_cations_1e14_per_cm2": {"Ba": 1.81, "In": 1.81}, "method": "Learned potentials made this structure. NEP89 quenched the two films, and PET-MAD relaxed them, and then, with every mass set to 25 u, melted the middle of the stack at 5000 K, held it at 3200 K for 4.5 ps, cooled it to 1400 K in 9 ps and then to 100 K, and relaxed it. r²SCAN at 500 eV (PAW, Γ point, dipole correction) then relaxed it for up to 12 steps, towards 0.12 eV/Å. Atoms tagged 0 stayed where the potentials put them, and those tagged 2 moved as one body. The undoped stacks' and crystalline oxides' values were calculated beforehand in the DFT code, with the same PAW files. A threshold shift is the vacuum step of a blank, which is the same stack with a layer of HfO₂, less this stack's. The blank's layer has as many cations as this one. What HSE06 adds to the blank is taken from a blank with eight. No cell was tested for whether bonds still join the silica to the hafnia.", "check_against_measurements": "At this dose the method failed its check. With La, Al and Y, mean shifts from the blank were 0.165 V off, where predicting no shift gives 0.166, though the three came out in the measured order. From the stack with no layer, which wasn't the check's zero, they were 0.05 V off. The measured values were interpolated or scaled from other doses, and the other elements and quantities are unchecked at this one. No measured shift was compared for Ba. No measured shift was compared for In.", "limits": "There is no silicon channel, gate metal or fixed charge, and the layer was put at the interface by hand. The potentials have no explicit long-range electrostatics. PET-MAD's energies favour large dipoles more than r²SCAN's do, so it probably exaggerates differences between layers. The slab's free faces can set its gap. The melt's height is fixed by an assumed volume for each oxide, which the added thickness mostly repeats.", "note": "This is one small glass. Its step scatters from glass to glass by 0.6 to 1.2 V, depending on the layer, so only the mean of many is a prediction. A state's shares are as the DFT code divides it among the atoms, and another division would give other shares.", "zero_of_the_shifts": "The blank only adds HfO₂ to HfO₂, which should shift nothing, yet its vacuum step lies 0.21 ± 0.05 V from that of the stack with no layer, for an unknown cause. So the zero of these shifts is unsure by about that much, and those from the blank were mostly more negative than the measured ones.", "threshold_shift_of_all_cells_V": {"mean": -0.468, "standard_error": 0.082, "cells": 128, "mean_from_the_stack_with_no_layer": -0.255}, "r2SCAN": {"vacuum_step_hafnia_less_silica_eV": 0.072, "slab_gap_eV": 2.793, "highest_filled_state_shares": {"Si": 0.0, "O": 0.96, "Hf": 0.04, "Ba": 0.0, "In": 0.0}, "lowest_empty_state_shares": {"Si": 0.04, "O": 0.49, "Hf": 0.02, "Ba": 0.01, "In": 0.43}, "threshold_shift_V": -1.003, "largest_force_left_eV_per_angstrom": 0.055, "dopants": {"Ba": {"effective_coordination_number": 4.77, "oxygen_bond_angstrom": 2.707, "share_of_its_oxygens_on_Si": 0.5, "share_of_its_oxygens_on_Hf": 0.75}, "In": {"effective_coordination_number": 4.49, "oxygen_bond_angstrom": 2.081, "share_of_its_oxygens_on_Si": 0.44, "share_of_its_oxygens_on_Hf": 0.67}}, "Si_O_Si_bridges": 41, "oxygens_on_one_Si": 13, "O_O_bonds": 0}, "structure_from_the_learned_potentials": {"cell_angstrom": [10.5, 10.5, 28.0], "elements": "Si O Si O O Si Si O Si O O O O Si O Si O O O O Si O Si O O Si Si Si O O O O Si O O Si O O O Si O O O Si O Si O O O O O O O Si Si O O O O O O O Si Si Si O Si O O Si O O O Hf O O O Hf Hf O Hf O O O O O O O O O O Hf O O O Hf O O O Hf O O O O O Hf O O O Hf O Hf O Hf Hf O Hf O O O O O Hf Hf O Hf Hf O O O Hf O Hf Hf O O Hf O O O Hf O Hf Hf Ba Ba O O O O O In In", "tags": "000011000110111111111010000111101010110101001101010011001110000000001100122111212212122122211111112122112221221221221211122211112212211221222111111111111", "positions_angstrom": [[4.75, 7.036, 8.716], [2.42, 5.132, 5.97], [0.911, 1.338, 6.235], [9.968, 1.146, 5.466], [8.736, 9.52, 13.906], [7.193, 5.556, 9.407], [4.015, 5.354, 6.348], [6.361, 6.863, 8.926], [9.177, 10.267, 5.899], [10.22, 8.356, 9.739], [2.74, 0.916, 11.647], [8.077, 5.046, 8.069], [0.304, 2.398, 12.576], [4.131, 0.679, 10.919], [5.874, 4.725, 10.078], [9.716, 9.576, 10.66], [3.194, 4.59, 10.307], [8.364, 8.999, 11.312], [4.388, 1.089, 9.37], [2.296, 8.534, 9.552], [1.78, 4.67, 9.486], [4.184, 5.686, 7.957], [3.292, 8.318, 10.814], [8.884, 2.545, 8.181], [4.571, 6.675, 5.56], [6.017, 2.934, 6.323], [1.333, 4.062, 6.564], [6.772, 0.776, 11.602], [0.158, 9.986, 11.886], [10.418, 4.123, 15.48], [6.45, 9.934, 12.503], [9.097, 10.41, 7.539], [10.33, 3.596, 11.654], [2.568, 8.235, 5.579], [4.345, 9.524, 10.858], [8.727, 3.839, 7.208], [5.285, 1.47, 11.811], [6.908, 0.868, 9.952], [7.56, 3.459, 6.118], [8.445, 4.95, 11.982], [10.188, 4.301, 6.57], [4.642, 5.435, 12.436], [1.618, 2.688, 5.729], [0.97, 7.788, 8.932], [1.26, 6.2, 9.214], [7.667, 8.876, 12.822], [4.386, 8.223, 7.656], [8.758, 3.531, 11.177], [6.209, 0.022, 7.575], [9.644, 0.529, 9.897], [0.701, 8.116, 7.397], [10.209, 9.089, 5.378], [0.774, 3.822, 10.384], [10.427, 2.646, 16.172], [6.171, 10.5, 5.945], [0.667, 1.459, 7.835], [8.071, 5.933, 10.712], [1.526, 2.384, 16.497], [4.201, 6.963, 10.278], [5.818, 1.536, 5.483], [7.659, 10.104, 5.369], [1.819, 3.884, 8.085], [4.148, 8.184, 6.033], [5.887, 1.155, 8.684], [1.2, 8.951, 6.093], [4.926, 4.071, 5.93], [9.696, 1.158, 8.425], [5.078, 9.391, 5.443], [10.07, 5.07, 12.436], [4.549, 5.214, 10.891], [1.77, 10.483, 6.105], [5.759, 2.565, 7.894], [2.026, 7.631, 19.078], [4.161, 2.518, 22.207], [0.161, 9.521, 20.619], [9.611, 1.691, 15.098], [3.733, 0.879, 17.99], [5.645, 7.907, 16.594], [6.827, 7.767, 21.104], [9.286, 5.038, 17.955], [4.164, 6.016, 22.206], [3.018, 0.768, 22.629], [7.376, 0.715, 18.978], [5.46, 7.766, 22.576], [8.988, 9.919, 16.839], [0.163, 6.02, 20.618], [5.411, 9.52, 20.62], [7.582, 3.695, 16.382], [0.208, 4.267, 22.573], [7.937, 2.517, 20.815], [7.939, 6.018, 20.813], [2.421, 2.431, 18.24], [5.156, 4.36, 15.139], [7.076, 7.469, 13.229], [6.065, 2.066, 17.292], [5.732, 4.431, 17.077], [0.809, 10.25, 14.35], [4.279, 8.88, 17.82], [8.267, 4.268, 22.626], [0.221, 6.11, 18.477], [5.408, 2.519, 20.62], [3.019, 7.768, 22.628], [9.754, 7.806, 18.52], [6.91, 6.307, 15.952], [0.158, 2.516, 20.616], [9.413, 2.516, 22.203], [3.017, 4.268, 22.631], [4.914, 6.25, 17.655], [5.459, 4.267, 22.576], [9.416, 9.517, 22.207], [6.015, 9.916, 16.157], [9.412, 6.016, 22.204], [0.211, 0.769, 22.575], [7.864, 2.688, 18.216], [1.576, 4.268, 21.103], [2.689, 9.519, 20.816], [10.229, 9.022, 15.643], [5.412, 6.017, 20.619], [2.608, 8.039, 12.222], [1.378, 9.173, 16.737], [1.647, 4.355, 19.048], [8.27, 0.77, 22.631], [4.163, 9.518, 22.205], [6.826, 0.768, 21.105], [6.803, 4.206, 18.935], [2.446, 9.535, 18.28], [8.641, 9.371, 18.653], [8.004, 1.379, 12.444], [2.686, 2.519, 20.818], [2.69, 6.017, 20.816], [5.61, 0.139, 17.914], [5.459, 0.769, 22.578], [1.576, 0.767, 21.101], [3.21, 5.803, 18.56], [3.917, 3.894, 17.971], [7.938, 9.518, 20.822], [1.578, 7.768, 21.102], [6.901, 8.536, 18.394], [8.269, 7.765, 22.63], [0.21, 7.769, 22.574], [6.825, 4.268, 21.102], [9.708, 2.35, 17.593], [5.882, 5.977, 14.064], [9.776, 0.851, 13.344], [1.854, 5.637, 14.669], [6.483, 1.936, 14.725], [7.471, 4.82, 13.237], [1.87, 6.006, 17.152], [1.513, 0.74, 19.021], [10.069, 7.073, 15.435], [4.676, 7.324, 14.958], [8.824, 5.407, 15.935], [2.021, 9.928, 12.811]]}, "structure_after_r2SCAN": {"cell_angstrom": [10.5, 10.5, 28.0], "elements": "Si O Si O O Si Si O Si O O O O Si O Si O O O O Si O Si O O Si Si Si O O O O Si O O Si O O O Si O O O Si O Si O O O O O O O Si Si O O O O O O O Si Si Si O Si O O Si O O O Hf O O O Hf Hf O Hf O O O O O O O O O O Hf O O O Hf O O O Hf O O O O O Hf O O O Hf O Hf O Hf Hf O Hf O O O O O Hf Hf O Hf Hf O O O Hf O Hf Hf O O Hf O O O Hf O Hf Hf Ba Ba O O O O O In In", "tags": "000011000110111111111010000111101010110101001101010011001110000000001100122111212212122122211111112122112221221221221211122211112212211221222111111111111", "positions_angstrom": [[4.75, 7.036, 8.716], [2.42, 5.132, 5.97], [0.911, 1.338, 6.235], [9.968, 1.146, 5.466], [8.627, 9.599, 13.86], [7.174, 5.549, 9.411], [4.015, 5.354, 6.348], [6.361, 6.863, 8.926], [9.177, 10.267, 5.899], [10.219, 8.356, 9.738], [2.697, 0.842, 11.624], [8.077, 5.046, 8.069], [0.252, 2.443, 12.515], [4.088, 0.656, 10.885], [5.831, 4.722, 10.044], [9.698, 9.576, 10.653], [3.135, 4.576, 10.309], [8.333, 9.013, 11.275], [4.375, 1.059, 9.335], [2.29, 8.547, 9.522], [1.733, 4.673, 9.482], [4.184, 5.686, 7.957], [3.268, 8.33, 10.799], [8.884, 2.545, 8.181], [4.571, 6.675, 5.56], [6.017, 2.934, 6.323], [1.333, 4.062, 6.564], [6.713, 0.842, 11.581], [0.119, 9.995, 11.886], [10.106, 4.279, 15.4], [6.391, 9.979, 12.42], [9.097, 10.41, 7.539], [10.236, 3.66, 11.642], [2.568, 8.235, 5.579], [4.349, 9.507, 10.812], [8.727, 3.839, 7.208], [5.216, 1.513, 11.749], [6.908, 0.92, 9.938], [7.56, 3.459, 6.118], [8.357, 5.018, 12.038], [10.188, 4.301, 6.57], [4.588, 5.47, 12.385], [1.618, 2.688, 5.729], [0.97, 7.788, 8.932], [1.252, 6.205, 9.186], [7.6, 8.933, 12.762], [4.386, 8.223, 7.656], [8.652, 3.593, 11.222], [6.209, 0.022, 7.575], [9.64, 0.532, 9.89], [0.701, 8.116, 7.397], [10.209, 9.089, 5.378], [0.651, 3.892, 10.345], [10.161, 2.818, 16.108], [6.171, 10.5, 5.945], [0.667, 1.459, 7.835], [8.009, 5.964, 10.729], [1.26, 2.621, 16.45], [4.158, 6.953, 10.252], [5.818, 1.536, 5.483], [7.659, 10.104, 5.369], [1.819, 3.884, 8.085], [4.148, 8.184, 6.033], [5.887, 1.155, 8.684], [1.2, 8.951, 6.093], [4.926, 4.071, 5.93], [9.696, 1.158, 8.425], [5.078, 9.391, 5.443], [9.997, 5.125, 12.44], [4.503, 5.21, 10.855], [1.77, 10.483, 6.105], [5.759, 2.565, 7.894], [1.681, 7.892, 18.98], [3.724, 2.795, 22.092], [-0.276, 9.799, 20.504], [9.449, 1.813, 15.008], [3.42, 1.148, 18.018], [5.349, 8.163, 16.51], [6.39, 8.045, 20.99], [8.978, 5.204, 17.893], [3.726, 6.294, 22.091], [2.581, 1.046, 22.514], [7.035, 0.984, 18.868], [5.023, 8.044, 22.462], [8.654, 10.152, 16.748], [-0.274, 6.297, 20.504], [4.974, 9.798, 20.506], [7.267, 3.924, 16.32], [-0.229, 4.545, 22.459], [7.5, 2.795, 20.701], [7.502, 6.296, 20.699], [2.101, 2.699, 18.226], [4.874, 4.587, 15.063], [6.991, 7.531, 13.146], [5.728, 2.349, 17.207], [5.384, 4.653, 17.021], [0.667, 10.31, 14.349], [3.959, 9.162, 17.677], [7.83, 4.546, 22.512], [-0.118, 6.36, 18.333], [4.971, 2.797, 20.505], [2.582, 8.046, 22.513], [9.406, 8.06, 18.332], [6.642, 6.553, 15.906], [-0.279, 2.794, 20.501], [8.975, 2.794, 22.089], [2.579, 4.546, 22.517], [4.55, 6.506, 17.512], [5.021, 4.544, 22.461], [8.978, 9.795, 22.092], [5.689, 10.184, 16.033], [8.975, 6.294, 22.089], [-0.226, 1.047, 22.461], [7.562, 2.961, 18.16], [1.139, 4.546, 20.988], [2.252, 9.796, 20.702], [9.962, 9.172, 15.677], [4.974, 6.295, 20.504], [2.551, 8.059, 12.187], [1.078, 9.445, 16.762], [1.279, 4.63, 18.939], [7.832, 1.048, 22.516], [3.726, 9.796, 22.091], [6.389, 1.046, 20.991], [6.443, 4.483, 18.834], [2.164, 9.814, 18.276], [8.318, 9.639, 18.574], [7.921, 1.459, 12.43], [2.249, 2.796, 20.703], [2.253, 6.295, 20.702], [5.286, 0.41, 17.795], [5.022, 1.047, 22.463], [1.138, 1.045, 20.987], [2.876, 6.075, 18.492], [3.577, 4.16, 17.919], [7.501, 9.796, 20.708], [1.14, 8.046, 20.988], [6.563, 8.803, 18.293], [7.832, 8.043, 22.516], [-0.227, 8.047, 22.46], [6.388, 4.546, 20.988], [9.37, 2.52, 17.483], [5.69, 6.171, 14.035], [9.695, 0.925, 13.307], [1.592, 5.726, 14.632], [6.334, 2.169, 14.665], [7.387, 4.927, 13.3], [1.576, 6.254, 17.049], [1.137, 1.013, 18.92], [9.83, 7.22, 15.466], [4.49, 7.573, 14.791], [8.526, 5.576, 15.849], [1.944, 9.919, 12.868]]}, "run_times": ["melt and quench of 2 cells with the learned potential PET-MAD, 64 runs (153 atoms): 2,117 to 4,718 s each on 4 vCPUs (AMD EPYC, Intel Xeon).", "r²SCAN relaxation, 128 runs (153 atoms): 93 to 873 s each on 16 vCPUs (AMD EPYC, Intel Xeon).", "HSE06 single point, 4 runs (153 atoms): 339 to 853 s each on 16 vCPUs (AMD EPYC, Intel Xeon)."]}